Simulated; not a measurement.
{"title": "the first reaction of F• near the Si–Si back bond of (*Si)₃SiCl, on Si(111), with one Cl on each top Si atom", "sort": "an etchant's first reaction at a bond", "process": "chemical etching, by neutral molecules or atoms in a vacuum, with no ions, light or solvent", "equation": "the surface + F(g) → F (on the site's own Si46), with none of the surface's bonds parted", "notation": "A star marks an atom that is bound to the rest of the solid, a dot a dangling bond, and (g) one molecule or atom in the gas.", "surface": "Si(111), with one Cl on each top Si atom.", "molecules": ["F, fluorine atom"], "method": {"slab": "The slab was cut from the bulk crystal, with 3 bilayers and an H-capped back. The lowest bilayer and its H are held. For this record DFT relaxed all but the 27 held atoms of the slab's 72 (Si₅₄H₉Cl₉), in a periodic cell of 11.53 by 11.53 Å at 120° (1.15 nm²) that is 25 Å high.", "dft": "Plane-wave PAW DFT, with a cutoff of 570 eV (around which the plane waves fade out), a 2×2 mesh of k-points shifted from Γ by 0.5 and 0.5 of a step, Gaussian smearing of 0.01 eV and a dipole correction. Each gas is one molecule in a box, at the same cutoff. Structures were converged on r²SCAN+rVV10's own forces, to 0.03 eV/Å unless a doubt says otherwise, by our optimiser, in which a learned potential only chooses the next point. Each energy is then a single point with a search for lower electronic states, magnetic ones included. The values in HSE06-D3(BJ), rev-vdW-DF2 and RPBE are such single points on r²SCAN+rVV10's structures, and not those methods' own minima or saddles. RPBE has no dispersion term, so can put a state that dispersion binds, as it does a large adsorbed molecule, far too high.", "search": "Paths were searched with the potential PET-MAD (PET-MAD-S 1.6, learned from r²SCAN without spin), with D3(BJ) added. From 4 choices of reacting atoms it relaxed 98 poses with the bonds half made, tried to climb from 8 of them to saddles, and drove the bonds from 10 other starts, and found 10 paths, repeats included. The choices were of these sorts: at the reacting atom; at its neighbour. 3 of the lowest paths were then tried in DFT. The record gives one that runs downhill from the gas if there is one, and otherwise the lowest, preferring those without side reactions. Each saddle has a negative curvature in DFT, and was followed down on both sides. A lower path, or another reaction altogether, may exist. Any barrier between the gas and the path's start wasn't searched for in DFT. Beside those counts, a second search from 24 new starts, with another learned potential, offered DFT two further paths. The path that is given came from it. Paths that begin after some other reaction were refused.", "zero_point_terms": "They are harmonic, from the vibrations of 7 atoms at and around the reacting bonds, with all the others held.", "warnings": "The optimiser's points go through the program's interface for dynamics, which can warn of a trajectory's energy whenever the search jumps to an unrelated structure. A real change of electronic state at a given structure shows against its single point, and is then listed as a doubt."}, "known_errors": ["For five abstractions of H from silanes and germane by H or Br atoms in the gas, whose measured activation energies are 0.03 to 0.22 eV, r²SCAN+rVV10 and HSE06-D3(BJ) gave no barrier, and CCSD(T) on r²SCAN+rVV10's paths was 67% too low, so all missed our mark. The highest step of one atom's removal didn't predict the measured activation energies of eight whole etches of Si and SiO₂, and missed our mark. Three of those, all by halogens or their atoms, had a stage for which no path to a stable product was found, and the other five were off by 0.8 eV on average (about 80%).", "In a random 44 steps with a whole barrier, a harder search from another seed moved that by a mean 0.04 eV (3%), and lowered no highest saddle by over 0.05 eV, but in two it found only a barrier 0.3 or 0.5 eV (5 or 48%) higher. Of eight with a partial or stray path, it lowered one by 1.05 eV (75% of those barriers' mean). Of 11 with no barrier, it gave a saddle in one. ", "Energies are electronic ones, extrapolated to no smearing, with no zero-point, thermal or entropy terms and no spin–orbit coupling. They hold for this slab and coverage, and the slab's size wasn't varied for this case.", "Only this bond was searched, so the etchant may react more easily at another. "], "doubts": ["Semilocal DFT spreads an unpaired electron too widely, which usually lowers a radical's barriers, and can remove them.", "Some of these results are doubtful; see the notes after them."], "reacting_bonds": {"mechanism_searched": "A search for the cleavage of just this bond found no path from the whole etchant and surface. So this one asked only for the radical's binding to either of its atoms, and the equation tells what followed.", "how_the_search_began": "at the reacting atom", "bonds_to_form": ["Si46–F73"]}, "outcome": "One saddle was found on the path. The etchant first binds elsewhere (Si50–F73), so the path starts from there.", "values": [{"quantity": "barrier, from where the etchant first binds", "definition": "The energy of the saddle less that of the path's start.", "eV": {"r²SCAN+rVV10": 0.39, "HSE06-D3(BJ)": 0.4, "rev-vdW-DF2": 0.31, "RPBE": 0.28}, "agreement": "The slab's 3 methods with dispersion span 0.09 eV, or 23% of r²SCAN+rVV10's value.", "zero_point_term_to_add_eV": {"r²SCAN+rVV10": -0.03}}, {"quantity": "saddle's energy from the gas", "definition": "The energy of the saddle less that of the reactants apart. It's negative where the saddle lies below the gas's level.", "eV": {"r²SCAN+rVV10": -2.58, "HSE06-D3(BJ)": -2.09, "rev-vdW-DF2": -2.93, "RPBE": -2.22}, "agreement": "The slab's 3 methods with dispersion agree on the sign, and span 0.84 eV, or 33% of r²SCAN+rVV10's value. RPBE, without dispersion, has the same sign as r²SCAN+rVV10.", "zero_point_term_to_add_eV": {"r²SCAN+rVV10": 0.02}}, {"quantity": "reverse barrier, for a part of the step", "definition": "The energy of the saddle less that of the path's end.", "eV": {"r²SCAN+rVV10": 0.39, "HSE06-D3(BJ)": 0.4, "rev-vdW-DF2": 0.31, "RPBE": 0.28}, "agreement": "The slab's 3 methods with dispersion span 0.09 eV, or 23% of r²SCAN+rVV10's value.", "zero_point_term_to_add_eV": {"r²SCAN+rVV10": -0.03}}, {"quantity": "adsorption energy", "definition": "The energy of the adsorbed complex less that of the reactants apart. It's negative where the gas binds, before it reacts. Only places near the reacting sites were searched.", "eV": {"r²SCAN+rVV10": -0.5, "HSE06-D3(BJ)": -0.26, "rev-vdW-DF2": -0.86, "RPBE": -0.54}, "agreement": "The slab's 3 methods with dispersion agree on the sign, and span 0.60 eV, or 120% of r²SCAN+rVV10's value. RPBE, without dispersion, has the same sign as r²SCAN+rVV10.", "zero_point_term_to_add_eV": {"r²SCAN+rVV10": 0.01}}, {"quantity": "reaction energy", "definition": "The energy of the path's end less that of the reactants apart. It's negative where the step releases energy. The product is the minimum in which this path ends, and may not be the lowest.", "eV": {"r²SCAN+rVV10": -2.97, "HSE06-D3(BJ)": -2.49, "rev-vdW-DF2": -3.24, "RPBE": -2.5}, "agreement": "The slab's 3 methods with dispersion agree on the sign, and span 0.75 eV, or 25% of r²SCAN+rVV10's value. RPBE, without dispersion, has the same sign as r²SCAN+rVV10.", "zero_point_term_to_add_eV": {"r²SCAN+rVV10": 0.05}}], "notes": ["HSE06-D3(BJ)'s values are less sure, since the program warned of the path's start and the path's end (dispersion reference change)."], "states": {"about": "All of these are r²SCAN+rVV10's, unless a key names another method. An atom's number is its place in the cell, and a bonded neighbour is any atom within about 1.3 times the sum of the covalent radii, which at a saddle can be a mere contact. Energies count from the surface before the step, with any arriving gas far away. An imaginary wavenumber is from DFT's curvature along a direction that the optimiser's model gave, so its size is a lower limit. Bader's charges are left out where their basins were doubtful, and on a slab with covalent bonds between like atoms, where their signs can mislead. Löwdin's are on another scale, and are too positive by the electrons that their orbitals miss, as their mean shows. Atoms' moments are Hirshfeld's. A slab's gap and edges are those of the whole thin slab at its k-points, surface states and underside included, so they aren't the material's own. Those points omit Γ, so they can overstate even the slab's gap, and serve only to compare states. The dipole is the whole cell's, and is positive where its positive end is on top.", "in_order": [{"state": "the surface before the step", "is": "a minimum", "bonded_neighbours_Å": {"Si46": "Cl64 2.06, Si45 2.35, Si37 2.35, Si43 2.35"}, "loewdin_charges_e": {"Si46": 0.4, "mean of all atoms": 0.05}, "gap_eV": {"r²SCAN+rVV10": 1.32, "HSE06-D3(BJ)": 1.75}, "band_edges_from_the_vacuum_eV": {"r²SCAN+rVV10": {"highest_filled": -6.04, "lowest_empty": -4.72}, "HSE06-D3(BJ)": {"highest_filled": -6.37, "lowest_empty": -4.61}}, "dipole_e_Å": -0.7}, {"state": "the arriving gas", "is": "an atom of F", "bonded_neighbours_Å": {"F73": "none"}, "loewdin_charges_e": {"F73": 0.0, "mean of all atoms": 0.0}, "moments_muB": {"molecule": 1.0, "F73": 1.0}}, {"state": "the adsorbed complex", "is": "a minimum off the path, the lowest that was found with the gas whole, which may lie at another site", "energy_eV": -0.5, "lengths_Å": {"F73–Cl64": 2.25, "F73–Cl68": 3.09}, "bonded_neighbours_Å": {"Cl64": "Si46 2.07", "Cl68": "Si50 2.05", "F73": "none"}, "loewdin_charges_e": {"Cl64": 0.0, "Cl68": -0.16, "F73": -0.32, "mean of all atoms": 0.05}, "moments_muB": {"cell": -1.0, "F73": -0.63, "Cl64": -0.19}, "gap_eV": {"r²SCAN+rVV10": 0.18, "HSE06-D3(BJ)": 0.78}, "dipole_e_Å": -1.04}, {"state": "the path's start", "is": "a minimum", "energy_eV": -2.97, "lengths_Å": {"Si46–F73": 2.85}, "bonded_neighbours_Å": {"Si46": "Cl64 2.05, Si43 2.36, Si45 2.36, Si37 2.40", "F73": "Si50 1.65"}, "loewdin_charges_e": {"Si46": 0.43, "F73": -0.49, "mean of all atoms": 0.05}, "gap_eV": {"r²SCAN+rVV10": 0.0, "HSE06-D3(BJ)": 0.0}, "dipole_e_Å": -0.77, "other_bonds_since_the_reactants": "Si50–F73 formed"}, {"state": "the saddle", "is": "a saddle", "energy_eV": -2.58, "lengths_Å": {"Si46–F73": 1.94}, "imaginary_wavenumber_per_cm": 223, "bonded_neighbours_Å": {"Si46": "F73 1.94, Cl64 2.06, Si43 2.35, Si37 2.39, Si45 2.55", "F73": "Si50 1.94, Si46 1.94"}, "loewdin_charges_e": {"Si46": 0.62, "F73": -0.47, "mean of all atoms": 0.05}, "gap_eV": {"r²SCAN+rVV10": 0.0, "HSE06-D3(BJ)": 0.0}, "dipole_e_Å": -0.76, "other_bonds_since_the_reactants": "Si50–F73 formed"}, {"state": "the path's end", "is": "a minimum", "energy_eV": -2.97, "lengths_Å": {"Si46–F73": 1.65}, "bonded_neighbours_Å": {"Si46": "F73 1.65, Cl64 2.08, Si43 2.36, Si37 2.40, Si45 2.71", "F73": "Si46 1.65"}, "loewdin_charges_e": {"Si46": 0.81, "F73": -0.49, "mean of all atoms": 0.05}, "gap_eV": {"r²SCAN+rVV10": 0.0, "HSE06-D3(BJ)": 0.0}, "dipole_e_Å": -0.77}]}, "structures": {"about": "Positions in Å of the reacting groups and the atoms that hold them, with the vacuum along +z. The minima and saddles are r²SCAN+rVV10's. The slab is periodic in its plane, so two bonded atoms may be printed a cell apart.", "the path's start": "Si37 5.80 5.54 13.78; Si43 1.95 5.57 13.81; Si45 3.82 2.18 13.72; Si46 3.85 4.39 14.55; Si50 5.43 7.59 14.95; Cl64 3.85 4.14 16.59; F73 4.26 6.87 15.86", "the saddle": "Si37 5.89 5.48 13.69; Si43 1.92 5.59 13.80; Si45 3.82 2.36 13.81; Si46 3.89 4.73 14.75; Si50 5.54 7.59 14.75; Cl64 3.80 3.99 16.68; F73 4.20 6.45 15.58", "the path's end": "Si37 5.79 5.52 13.78; Si43 1.89 5.54 13.80; Si45 3.85 2.36 13.81; Si46 3.82 4.82 14.95; Si50 5.81 7.79 14.55; Cl64 3.81 3.63 16.65; F73 3.87 6.19 15.86"}, "notes_on_the_results": {"doubts": ["In the path's start, the saddle and the path's end the total moment doesn't fit the number of electrons, since levels are partly filled over the k-points. That is no true spin state of one reacting site.", "In the adsorbed complex the gas has no covalent bond to the surface, but has taken 0.3 of an electron from it by Bader's charges, and the gap is only 0.18 eV. Semilocal DFT favours such a transfer, so that state is probably too low."]}, "run_times": ["search for the step's paths with the learned potential PET-MAD and D3(BJ), 2 runs (73 atoms): 1,196 to 2,869 s each on 16 vCPUs (AMD EPYC).", "starts for a second search with the learned potential PET-MAD and D3(BJ), 2 runs (73 atoms): 99 to 122 s each on 8 vCPUs (AMD EPYC).", "searches for saddles and their ends with a learned potential, and not DFT, 2 runs (73 atoms): 11 to 28 s each on one shared H100.", "r²SCAN+rVV10 relaxation, with the learned potential PET-MAD choosing the steps, 9 runs (72 to 73 atoms): 64 to 7,412 s each on 16 vCPUs (AMD EPYC, AMD EPYC 9755, Intel Xeon).", "r²SCAN+rVV10 single point, with a search for lower electronic states, 12 runs (72 to 73 atoms): 107 to 370 s each on 16 vCPUs (AMD EPYC, AMD EPYC 9755, Intel Xeon, Intel Xeon 6975P-C).", "r²SCAN+rVV10 relaxation of a molecule in the DFT code, with the learned potential PET-MAD choosing the steps (1 atoms): 19 s on 8 vCPUs (AMD EPYC).", "r²SCAN+rVV10 single point of a molecule in the DFT code, with a search for lower electronic states (1 atoms): 22 s on 8 vCPUs (AMD EPYC).", "r²SCAN+rVV10 search for saddles and their ends in the DFT code, with the learned potential PET-MAD choosing the steps, 3 runs (73 atoms): 3,118 to 7,885 s each on 16 vCPUs (AMD EPYC, Intel Xeon).", "search for the lowest product with the learned potential PET-MAD and D3(BJ) (73 atoms): 152 s on 16 vCPUs (AMD EPYC).", "rev-vdW-DF2 single point of a molecule in the DFT code, with a search for lower electronic states (1 atoms): 17 s on 8 vCPUs (AMD EPYC).", "RPBE single point of a molecule in the DFT code, with a search for lower electronic states (1 atoms): 8 s on 8 vCPUs (AMD EPYC).", "HSE06-D3(BJ) single point of a molecule in the DFT code, with a search for lower electronic states (1 atoms): 10 s on 8 vCPUs (AMD EPYC).", "rev-vdW-DF2 single point, with a search for lower electronic states, 6 runs (72 to 73 atoms): 47 to 338 s each on 16 vCPUs (AMD EPYC, AMD EPYC 9755, Intel Xeon, Intel Xeon 6975P-C).", "RPBE single point, with a search for lower electronic states, 6 runs (72 to 73 atoms): 32 to 153 s each on 16 vCPUs (AMD EPYC, Intel Xeon 6975P-C).", "HSE06-D3(BJ) single point, with a search for lower electronic states (72 atoms): 374 s on 16 vCPUs (AMD EPYC).", "HSE06-D3(BJ) single point, with a search for lower electronic states, 5 runs (72 to 73 atoms): 18 to 29 s each on one H100.", "r²SCAN+rVV10 force constants by finite differences in the DFT code, 8 runs (72 to 73 atoms): 381 to 2,434 s each on 16 vCPUs (AMD EPYC 9755, Intel Xeon 6975P-C).", "r²SCAN+rVV10 force constants by finite differences in the DFT code (1 atoms): 24 s on 8 vCPUs (AMD EPYC).", "single points on a second search's paths with the learned potential PET-MAD and D3(BJ) (73 atoms): 42 s on 4 vCPUs (AMD EPYC).", "rev-vdW-DF2 single points on 3 structures in the DFT code, with a search for lower electronic states (73 atoms): 258 s on 16 vCPUs (Intel Xeon).", "RPBE single points on 3 structures in the DFT code, with a search for lower electronic states (73 atoms): 147 s on 16 vCPUs (AMD EPYC).", "HSE06-D3(BJ) single points on 3 structures in the DFT code, with a search for lower electronic states (73 atoms): 64 s on one H100.", "search for open lines to the bond with the learned potential PET-MAD and D3(BJ) (73 atoms): 767 s on 16 vCPUs (AMD EPYC).", "r²SCAN+rVV10 search for a direct attack in the DFT code, with the learned potential PET-MAD choosing the steps, 8 runs (73 atoms): 1,323 to 4,231 s each on 16 vCPUs (AMD EPYC, Intel Xeon).", "search for an intact product with the learned potential PET-MAD and D3(BJ) (73 atoms): 304 s on 16 vCPUs (AMD EPYC)."]}